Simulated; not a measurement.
{"property": "capture of carriers at a defect's level", "host": "zinc-blende AlAs", "formula": "AlAs", "space_group": "F-43m", "defect": "an interstitial H", "symbol": "H_i", "level": "(+1/0)", "series": ["Capture at the levels of H_i in zinc-blende AlAs", "Capture at the (+1/0) level of H_i in zinc-blende AlAs, alone and with a neighbouring defect", "Capture at the (+1/0) level of interstitials in zinc-blende AlAs", "Capture at the (+1/0) level of interstitial H, in several hosts"], "method": "Every value is calculated by DFT, and not measured, in our plane-wave PAW DFT code. Each is under its method's name: the screened hybrid HSE06; DD-r²SCAN, which is r²SCAN with a share of 1/ε∞ = 0.121 of unscreened exact exchange; the middle-range hybrid HISS; or plain r²SCAN, whose gap is too narrow. The cell has 216 sites, on r²SCAN's lattice, with a shifted 2×2×2 k-mesh and smooth cutoffs centred on 480 eV (HSE06 and HISS) and 510 eV (DD-r²SCAN and r²SCAN). The defect's runs and the band edges take large frozen cores for As. Each charge's start came from a search of many sites, shapes and spins in r²SCAN and HSE06, on an earlier build. HSE06 relaxed those starts. To find two states that a downhill path joins, one charge's structure is then given the other charge and relaxed. Each method relaxed both states at those spins, and followed each along the line through the minima, with closed shells kept unpolarised. Lower electronic states were searched for at both minima's structures, and not at the other points. The points take a looser SCF tolerance than the default, which moved a test's energy by under 0.2 meV. Where the carrier leaves its orbital on the defect, the difference of the two curves is extended as a straight line. Levels have Kumagai and Oba's correction (Phys. Rev. B 89, 195205), and count from that method's own band edges. The ions beyond the cell are added, as a second vibration that a point charge displaces, to the relaxation energies, Huang–Rhys factors, light, barriers and cross-sections. Cross-sections follow Alkauskas, Yan and Van de Walle (Phys. Rev. B 90, 075202), on each method's anharmonic curves. All take HSE06's electron–phonon coupling with the bands within 26 meV of the edge, uncorrected for the cell's charge, and a point charge's Sommerfeld factor at HSE06's harmonic mean mass. That analysis is by our own code. There is no spin–orbit coupling, dispersion term, vibrational entropy or narrowing of the gap by vibrations.", "lab_check": {"result": "This kind missed most of the marks that were set before it was compared with measurements. Only its levels passed. The figures are HSE06's, mostly for Si, Ge and GaN, and no gate oxide or silicon nitride was checked.", "levels": "Passed in HSE06 and DD-r²SCAN, and missed in the other two. 55 of 57 were found, and missed by 0.13 eV on average (10% of the gap), and by up to 0.67. DD-r²SCAN's missed by 0.13, HISS's by 0.18 and r²SCAN's by 0.28. Differences within a host missed by 0.14 eV, which is 90% of their mean size, though those over 0.2 eV had the right sign in 93% of pairs. The only three in oxides (Ga₂O₃ and ZnO) were all about 0.4 eV too shallow (34 to 71% of their depth). HSE06's gaps of GaN and AlN are 8% too narrow, and the other hybrids' 5 to 16% too wide. Oxides' gaps may be further off.", "relaxation_energies": "Missed. 20 were too large by 0.17 eV on average (53% of the measured mean), as an offset and not a factor, and the other hybrids' were larger still. In GaN about 0.07 eV of that comes from how the measured ones are defined. Changes within a host were good to 28%, and those over 0.1 eV had the right sign in 96% of pairs. Ten phonon energies were 37% too low, largely as they leave out the ions beyond the cell.", "light": "Missed. All 16 energies were too low, by 0.45 eV on average (17%; DD-r²SCAN's missed by 12% and HISS's by 11%) and by up to 1.3 in ZnO, though changes over 0.2 eV within a host all had the right sign. Ten widths in GaN were within 11% on average, but their order was unreliable.", "cross_sections": "Missed badly. 30 of 44 got a value. The 16 that release under three times their relaxation energy were off by a median factor of 10, and by up to 10⁵. The other 14 were off by a median factor of about 6,000, and by up to 10¹⁰ or more, nearly all too low, as were all 7 at attractive centres.", "barriers": "Missed. The cross-sections' own had a value for only 11, which missed by 0.02 eV on average, or as much as their size. Of the 16 classical barriers on the curves, 8 were under 0.1 eV, and the rest were 0.12 to 2.3 eV. So a high barrier or a small cross-section here doesn't show that the real capture is slow."}, "known_error": "A random sample, of 69 levels of 25 defects, was repeated in HSE06 in a cell about twice as large, at one k-point. In gaps over 2 eV the levels moved by 0.3% of the gap on average, the relaxation energies by 1.5% of their mean and the barriers by 5% of theirs. In narrower gaps those were 1.3%, 7% and 27%, the last mostly in a few cases. Cross-sections typically moved under twofold, but at worst by over 10⁵ (in Ge). By the later, fuller set of those repeats, about one in nine distances between the minima, and one in seven Huang–Rhys factors, moved by 10% or more. Searching 26 crossings in all coordinates changed their barriers by about 20% of their mean, and lowered 5 by over 0.1 eV. In a small cell, VASP's HSE06 repeated 172 sums of the two relaxation energies to 0.3% of their mean in the wider gaps, and to 0.5% in the narrower. In one more it ended in another electronic state, and was 55% higher. A barrier that rests on an extended curve is rough. Searching 61 defects again, with three times the random moves, found a lower state at 7 of their 183 stable charges (4%).", "definitions": "Q is the mass-weighted distance along the straight line from the higher charge's minimum (x = 0) to the lower's (x = 1). A charge's relaxation energy is its energy at the other's structure above its own minimum. Its phonon energy is from the cell's curvature along Q about that minimum, and its Huang–Rhys factor counts the phonons in its relaxation. A barrier on the curves is the least classical energy at which the two states meet, with the carrier at its band's edge. Tunnelling or a crossing off the line can make a real activation energy far lower, and a repulsive centre's field adds to it. Marcus's is (released − λ)²/4λ, for the mean relaxation energy λ, where the two are within twofold. A capture is inverted if it releases more than the final charge's relaxation energy. Light's energies are vertical ones, between the level and that band's edge. They're given where they lie in the gap and both charges keep the carrier on the defect, and don't show that it glows. A width is at half height, for a Gaussian. It takes one vibration along the line for all those in the cell, and so is narrower than they would give wherever soft and stiff ones both take part. A cross-section is for direct capture by many phonons alone, into one final structure, and is the coefficient over √(3kT/m), with the density-of-states mass. It leaves out capture through excited or hydrogen-like states, other vibrations, Auger capture and light, so a real one can be far larger. The carrier is taken to be in its band, though many oxides trap holes by themselves. A host's atom between the sites, with an empty site beside it, has sometimes just swung aside by about 1 Å, with its bonds whole. A small v is a vacancy.", "notes_with_values_in_HSE06_unless_they_name_another_method": ["Some of these results are doubtful; see the notes after them."], "band_gap_eV": {"HSE06": 2.08, "DD-r²SCAN": 2.35, "HISS": 2.38, "r²SCAN": 1.81}, "level_above_valence_band_eV": {"HSE06": 1.6, "DD-r²SCAN": 1.66, "HISS": 1.91, "r²SCAN": 1.31}, "distance_between_the_minima_u½Å": {"HSE06": 5.11, "DD-r²SCAN": 5.05, "HISS": 5.0, "r²SCAN": 5.09}, "longest_move_of_an_atom_Å": {"HSE06": 1.72, "DD-r²SCAN": 1.72, "HISS": 1.72, "r²SCAN": 1.73}, "part_of_each_relaxation_energy_from_ions_beyond_the_cell_eV": 0.03, "states": [{"charge": 1, "net_spin_μB": 0, "structure_in_HSE06": "One H lies between the sites, with 1 As at 1.54 Å and 1 Al at 1.85 Å. Of the host's other atoms, these have drawn apart: As–Al from 2.46 to 3.38 Å.", "relaxation_energy_eV": {"HSE06": 1.71, "DD-r²SCAN": 1.76, "HISS": 1.97, "r²SCAN": 1.58}, "phonon_energy_meV": {"HSE06": 29, "DD-r²SCAN": 30, "HISS": 30, "r²SCAN": 29}, "Huang_Rhys_factor": {"HSE06": 58.0, "DD-r²SCAN": 59.0, "HISS": 65.0, "r²SCAN": 53.0}}, {"charge": 0, "net_spin_μB": 1, "structure_in_HSE06": "One H lies between the sites, with 2 Al at 2.05 to 2.06 Å and 1 As at 2.19 Å.", "relaxation_energy_eV": {"HSE06": 0.42, "DD-r²SCAN": 0.48, "HISS": 0.42, "r²SCAN": 0.42}, "phonon_energy_meV": {"HSE06": 32, "DD-r²SCAN": 32, "HISS": 32, "r²SCAN": 32}, "Huang_Rhys_factor": {"HSE06": 13.0, "DD-r²SCAN": 15.0, "HISS": 13.0, "r²SCAN": 13.0}}], "electron_capture": {"reaction": "H_i(+1) + e⁻ → H_i(0)", "centre": "attractive", "energy_released_eV": {"HSE06": 0.48, "DD-r²SCAN": 0.69, "HISS": 0.47, "r²SCAN": 0.5}, "barrier_rests_on_an_extended_curve_in": "HSE06, HISS and r²SCAN", "barrier_on_the_curves_eV": {"DD-r²SCAN": "not found, as the level stops moving"}, "emitted_light_eV": {"HSE06": 0.07, "DD-r²SCAN": 0.21, "HISS": 0.05, "r²SCAN": 0.07}, "direct_multiphonon_cross_section_at_300_K_cm²": {"HSE06": 2.1e-14, "HISS": 9e-15, "r²SCAN": 2.9e-14}, "its_range_among_the_hybrids_in_decades": 0.4, "in_HSE06": {"coupling_eV_per_u½Å": 0.041, "coupling_taken_at": "H_i(0)", "Sommerfeld_factor_at_300_K": 8.8, "coefficient_at_300_K_cm³_per_s": 4.2e-07, "cross_section_cm²": {"150 K": 1.1e-15, "450 K": 4.9e-14}, "its_activation_energy_near_300_K_eV": 0.07}}, "hole_capture": {"reaction": "H_i(0) + h⁺ → H_i(+1)", "centre": "neutral", "energy_released_eV": {"HSE06": 1.6, "DD-r²SCAN": 1.66, "HISS": 1.91, "r²SCAN": 1.31}, "barrier_on_the_curves_eV": {"HSE06": 0.0, "DD-r²SCAN": 0.0, "HISS": 0.0, "r²SCAN": 0.03}, "absorbed_light_that_frees_the_carrier_eV": {"HSE06": 2.02, "DD-r²SCAN": 2.14, "HISS": 2.33, "r²SCAN": 1.74}, "no_cross_section": "No usable electron–phonon coupling was obtained."}, "agreement_between_methods": {"the_level_lies": {"in the gap's upper half": "HSE06, DD-r²SCAN, HISS and r²SCAN"}, "the_lower_barrier_on_the_curves_is": {"the hole's": "HSE06, HISS and r²SCAN"}, "the_electron's_capture_is": {"inverted": "HSE06, DD-r²SCAN, HISS and r²SCAN"}, "the_hole's_capture_is": {"not inverted": "HSE06, DD-r²SCAN, HISS and r²SCAN"}, "range_of_λ_among_the_hybrids_as_percent_of_its_mean": 12}, "atoms_in_HSE06": {"orbital_that_takes_the_carrier": "By Löwdin's projections at x = 0.5 and one k-point, which can make like atoms differ, it has 29% on As1 (mostly p), 12% on H1 (mostly s) and 6% on Al1 (mostly p), and 8% on the half of the atoms that is furthest from the defect.", "bonds_and_near_distances_that_change_most_Å_from_+1_to_0": ["As1–Al1 3.385 → 2.492", "As1–H1 1.537 → 2.192", "Al1–H1 1.848 → 2.061", "Al1–As2 2.406 → 2.491", "As4–Al3 2.440 → 2.492", "Al1–As3 2.406 → 2.456"], "columns": "atom | place at x = 0, in Å from the defect's middle | move to x = 1, in Å | moments at x = 0 and 1, in μB | Bader charges likewise", "nearest_atoms": ["H1 | 0.00 0.00 0.00 | -0.67 -1.45 -0.66 | 0.00 0.27 | -0.46 -0.37", "As1 | -0.89 0.89 -0.88 | 0.23 -0.14 0.23 | 0.00 0.21 | -1.08 -1.82", "Al1 | 1.06 -1.07 1.07 | -0.34 0.26 -0.34 | 0.00 0.05 | 2.05 2.08", "Al2 | 0.81 2.17 -2.17 | -0.01 -0.06 0.05 | 0.00 0.04 | 2.08 2.06", "Al3 | -2.17 -0.81 -2.17 | 0.13 0.01 0.13 | 0.00 0.06 | 2.08 2.08", "Al4 | -2.17 2.17 0.82 | 0.05 -0.06 -0.01 | 0.00 0.04 | 2.08 2.06", "As2 | 2.23 0.69 2.24 | -0.07 -0.05 -0.07 | 0.00 0.02 | -2.06 -2.06", "As3 | -0.69 -2.23 2.24 | 0.02 0.05 -0.03 | 0.00 0.02 | -2.06 -2.06", "As4 | -3.54 0.68 -3.53 | 0.06 -0.04 0.06 | 0.00 0.02 | -2.07 -2.06"]}, "curves_in_HSE06": {"columns": "x | Q in u½Å | the cell's energy in eV above its own minimum, of H_i(+1) | of H_i(0). Brackets mark a point that the curve leaves out, as one charge's electrons are changing their state there or before it, and a dash one that wasn't obtained.", "points": ["-0.70 | -3.56 | 2.059 | (2.200)", "-0.52 | -2.67 | 1.199 | (1.438)", "-0.35 | -1.78 | 0.504 | (0.811)", "-0.17 | -0.89 | 0.105 | (0.458)", "0.00 | 0.00 | 0.000 | (0.387)", "0.10 | 0.51 | 0.020 | (0.425)", "0.20 | 1.02 | 0.063 | (0.482)", "0.30 | 1.53 | 0.124 | (0.532)", "0.40 | 2.04 | 0.212 | 0.541", "0.50 | 2.56 | 0.348 | 0.482", "0.60 | 3.07 | 0.543 | 0.368", "0.70 | 3.58 | 0.794 | 0.233", "0.80 | 4.09 | 1.085 | 0.112", "0.90 | 4.60 | 1.388 | 0.030", "1.00 | 5.11 | 1.678 | 0.000", "1.17 | 6.00 | 2.104 | 0.105", "1.35 | 6.89 | (2.558) | 0.479", "1.52 | 7.78 | – | 1.313", "1.68 | 8.58 | – | 2.728"]}, "host_crystal": {"primitive_cell_Å": ["2.8394 -2.8394 0.0000", "-2.8394 0.0000 -2.8393", "2.8394 2.8394 0.0000"], "supercell_matrix": [[-3, -6, -3], [-3, 0, 3], [-3, 0, -3]], "nearest_image_Å": 17, "means_over_directions_in_r²SCAN": {"optical_permittivity": 8.26, "static_permittivity": 10.3, "mean_longitudinal_optical_phonon_meV": 49}, "masses_of_one_band_and_valley_in_HSE06": {"electron": {"density_of_states": 0.35, "harmonic_mean": 0.31}, "hole": {"density_of_states": 0.94, "harmonic_mean": 0.25}}}, "notes_on_the_results": {"notes_with_values_in_HSE06_unless_they_name_another_method": ["At the other charge's structure H_i(+1) has a lower electronic state than the one whose values are given: by 0.06 eV in r²SCAN (net spin 0.1 μB).", "H_i(0) is never the lowest charge (a negative U), by at least 0.57 eV: +1 and -1 are equal at 1.03 eV from the valence band's edge.", "When the lowest H_i(+1) was given an electron, it relaxed to a state 0.20 eV above the lowest H_i(0).", "In HSE06 the relaxation energy of H_i(0) is from a calculated point that the curves leave out, where the carrier has partly spread. The extended curve passes above it, at 0.89 eV, since the spreading lowers that point and the extension can overshoot, so the electron's barrier is rough.", "In HSE06, DD-r²SCAN, HISS and r²SCAN a curve has a hump between the minima, so the straight line is a poor path, and its barriers, phonon energies and cross-sections may be far off.", "In DD-r²SCAN the level stops moving along the line before it reaches the conduction band. An excited state, which an extended curve may follow, or other motions could still take it there, so this doesn't show that electrons are captured slowly.", "In HISS the relaxation energy of H_i(0) is from a calculated point that the curves leave out, where the carrier has partly spread. The extended curve passes above it, at 0.95 eV, since the spreading lowers that point and the extension can overshoot, so the electron's barrier is rough.", "In r²SCAN the relaxation energy of H_i(0) is from a calculated point that the curves leave out, where the carrier has partly spread. The extended curve passes above it, at 0.90 eV, since the spreading lowers that point and the extension can overshoot, so the electron's barrier is rough."]}, "run_times": ["HSE06 relaxation and search for lower electronic states in our DFT code, 4 runs (217 atoms): 48 to 74 s each on one H100.", "HSE06 in our DFT code: both charges' relaxations, the points of both curves, and the searches for lower electronic states (217 atoms): 903 s on one H100.", "HSE06 relaxation of the perfect supercell, and band edges in the primitive cell, in our DFT code (216 atoms): 29 s on one H100.", "HSE06 electron–phonon couplings with the band edges in our DFT code (217 atoms): 322 s on one H100.", "DD-r²SCAN in our DFT code: both charges' relaxations, the points of both curves, and the searches for lower electronic states (217 atoms): 1,440 s on one H100.", "DD-r²SCAN relaxation of the perfect supercell, and band edges in the primitive cell, in our DFT code (216 atoms): 23 s on one H200.", "HISS in our DFT code: both charges' relaxations, the points of both curves, and the searches for lower electronic states (217 atoms): 914 s on one H100.", "HISS relaxation of the perfect supercell, and band edges in the primitive cell, in our DFT code (216 atoms): 30 s on one H100.", "r²SCAN in our DFT code: both charges' relaxations, the points of both curves, and the searches for lower electronic states (217 atoms): 6,706 s on 32 vCPUs (AMD EPYC 9755).", "r²SCAN relaxation of the perfect supercell, and band edges in the primitive cell, in our DFT code (216 atoms): 119 s on 32 vCPUs (AMD EPYC)."]}